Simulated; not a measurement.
{"formula": "HfTa2Nb2", "space_group": "R-3m", "property": "optical response and colour of a metal", "method": {"name": "r²SCAN", "program": "dft", "known_error": "In our tests on 21 metals, its reflectance near 633 nm missed the measured one by 4 percentage points in the median, but by 19 to 28 in copper, TiN and AuAl₂, and in an earlier test by 38 in VN."}, "notes": ["The spectrum is that of independent particles, without local fields or spin–orbit coupling. The free electrons' damping isn't calculated, but taken as 0.1 eV. The transitions between bands are smeared by 0.1 eV, and their lifetimes, which would smooth peaks and dips, are left out.", "A reflectance is a flat surface's at normal incidence, and the colour is that of its mirror reflection in daylight. They and ε are means over polarisations. The film is free-standing and has that mean ε, and the sunlight is AM1.5G. The sphere is far smaller than the wavelength, and a value for a range is a mean over photon energy. The dip is the lowest clear local minimum from 390 to 750 nm, and its place is only rough.", "The lowest plasmon is taken as the first energy at which ε₁ rises through zero with an ε₂ under 2, or under 5 if that zero is sharp. The strongest peak of energy loss can lie far higher. Over 8 eV ε₁ often grazes zero, so the plasmon can be many eV wide, and another zero could have counted. Its energy hasn't been tested against measurement."], "structure": {"cell": {"a": 4.745, "c": 14.414}, "sites": [["Hf", "3a", 0, 0, 0], ["Ta", "6c", 0, 0, 0.205], ["Nb", "6c", 0, 0, 0.4072]], "relaxed_in": "r²SCAN", "starting_structure": "a calculated one from the Alexandria database"}, "values": {"unscreened_plasma_energy_of_free_electrons_eV": 5.29, "least_unscreened_plasma_energy_over_polarisations_eV": 4.92, "polarisation_of_plasmon_and_onset": "none, as they are those of the mean ε", "lowest_plasmon_eV": 19.98, "interband_onset_eV": null, "reflectance_percent": {"450 nm": 45, "550 nm": 43, "633 nm": 60, "650 nm": 65}, "permittivity_at_633_nm": {"ε1": -6.7, "ε2": 9.2}, "dip_in_reflectance": {"wavelength_nm": 520, "reflectance_percent": 42}, "interband_ε2": {"0.5 eV": 165, "0.75 eV": 69, "1 eV": 38, "1.25 eV": 23, "1.5 eV": 15, "2 eV": 9.0, "3 eV": 15, "5 eV": 18}, "plasmonic_quality_−ε1/ε2_at_633_nm": 0.72, "colour_CIELAB": {"L*": 74, "a*": 11, "b*": 2, "C*": 11}, "sunlight_absorbed_by_an_opaque_piece_percent": 32, "daylight_through_a_10_nm_film_percent": 38, "width_of_hyperbolic_range_eV": 0.0, "absorption_of_a_small_sphere_in_water_um2_per_um3": {"400 to 700 nm": 18, "700 to 1350 nm": 3.1}, "mean_interband_ε2_from_800_to_2500_nm": 51}, "ground_state": {"method": "r²SCAN", "program": "dft", "energy_above_hull_meV_per_atom": 47, "magnetic_order": "none"}, "notes_on_the_results": {"notes": ["The free electrons' plasma energy is 5.29 eV (5.5 across c and 4.9 along c). The mean ε₁ first rises through zero at 2.25 eV, but with an ε₂ of 10 that is too damped to count as a plasmon. The lowest zero that is sharp, or has little loss, is the plasmon at 19.98 eV.", "Up to 8 eV, the mean ε₂ of the transitions between bands has a local peak of 18 at 4.8 eV. It is already over 1 at 0.3 eV, the lowest energy that is looked at, so no onset is given. A clear window, in which it stays under 1 just above the plasmon, is looked for only where the plasmon lies under 5 eV.", "Between 0.5 and 5 eV, a small sphere of it in water absorbs with its most prominent peak at 2.07 eV, where its cross-section for each volume is 23 μm² per μm³ and ε is −3.5 + 9.3i for the polarisation that absorbs most. By 5 eV that cross-section has risen further, to 30. The sphere's plasmon needs ε₁ near −3.5 and a small ε₂."]}, "run_times": {"this_property": ["r²SCAN single point with independent-particle optics (5 atoms, 675 k-points, 94 bands, k·p interpolation between the k-points): 56 s on 4 vCPUs (AMD EPYC)."]}}